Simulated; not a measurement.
{"step": "CF3C(O)2CHC(CF3)O* → CHC(CF3)O* + CF3C(O)O*", "face": "Ir(111)", "about": "Part of a network of reactions for the thermal atomic layer deposition of Ir on itself. The slab was cut from the crystal at rev-vdW-DF2's lattice (a = 3.859 Å), and is 11.1 Å thick, with its lowest 67% of atoms held. In rev-vdW-DF2's tests of this slab with Cl, CO and an adatom, a finer k-mesh than the energies' moved an energy of adsorption by up to 0.02 eV (1.0%), a wider cell (where the site was the same) by 0.05 eV (2.3%), and more held layers by 0.06 eV (2.9%), where the percentages are of those energies' mean size.", "method": "Plane-wave PAW DFT in our DFT code. rev-vdW-DF2 made the structures and vibrations, from starts that learned potentials proposed, and r²SCAN+rVV10, optB88-vdW and RPBE are single points on those structures. optB88-vdW is close kin to rev-vdW-DF2, so their agreement shows little, and RPBE has no dispersion, so it binds large fragments too weakly. A star marks what is adsorbed. Each fragment is alone in its cell on a clean face, where a film that grows is crowded and rough. Energies are electronic, with no zero-point energy unless they say so. The slab is Ir150, with its lowest 100 atoms held, in a cell of 1.61 nm² by 30 Å, with a dipole correction. Its k-mesh is 2×2 shifted for structures and 3×3 shifted for energies, which are extrapolated from a Gaussian smearing of 0.2 eV. Each energy had a search for lower electronic states. rev-vdW-DF2's also tested for a magnet, and the other methods have spin only where it found one. Wavenumbers are with the slab held still, so by the reduced mass the stretch of a bond to one of its atoms is too low, by up to about half where that atom is much the lighter. Reactants and products are each at their lowest found, and apart, from runs that aren't among those timed here. Atoms count as bonded within 1.22 times the sum of their covalent radii plus 0.1 Å, and hollows of different stacking aren't told apart.", "search": "The learned potential PET-MAD began 18 scans and 40 guesses with the bonds half made, and refined the lowest, which it also tried at 24 other places. Another learned potential climbed from 32 copies of the lowest tops. DFT tried 1 of the lowest paths, and a lower one may exist. Moves between sites and conformers are taken to be faster than the step. One calculator jumped between all these structures, which is the likely cause of any warning on its trajectory's energy.", "known_errors": ["Against 15 barriers of small molecules on Ru, Rh, Ir and NiAl, derived from measurements (three are those of functionals that match molecular beams, one of them RPBE), the mean absolute error was 0.41 eV (46% of the mean size) in rev-vdW-DF2, 0.50 (55%) in r²SCAN+rVV10, 0.35 (39%) in optB88-vdW and 0.16 (18%) in RPBE. On average rev-vdW-DF2 put the 7 from the gas 0.56 eV (77%) too low, the 5 splittings on the surface 0.29 eV (31%) too low and the 3 recombinations 0.28 eV (22%) too high. In rev-vdW-DF2, 29 differences between them of over 0.2 eV (0.87 on average) were 58% off, and 86% had the right sign. So rev-vdW-DF2 missed our pass mark (0.2 eV and 25%, with differences under 50% off and 85% right in sign). RPBE met it. Trends between faces are barely tested. No measured case had a halogen, a precursor or a large ligand, or was on Mo or a silicide.", "A random 162 steps were searched again on PET-MAD alone, about three times as hard and from another seed. In rev-vdW-DF2 its top was over 0.1 eV lower (about 14% of a typical barrier) in 24, and that much higher in 11. Only 10 of the lower ones were converged saddles that lead to the products, and those were at most 0.5 eV lower.", "As a test of the program alone, VASP made r²SCAN+rVV10 single points on the same structures for 1099 steps of smaller fragments without spin. Its barriers differed from our DFT code's by a mean 0.004 eV (0.6% of their mean size), and by at most 0.03."], "outcome": "The top is a saddle that was converged on DFT's forces, with a negative curvature along its mode. DFT relaxations from its two sides gave the structures before and after it. Those could stop at 0.05 eV/Å, so either may be a shelf and no true minimum.", "top_above_the_reactants_eV": {"rev-vdW-DF2": 0.16, "r²SCAN+rVV10": 0.18, "optB88-vdW": 0.16, "RPBE": 0.11, "range": "0.07 eV, 46% of their mean size (0.02 eV without RPBE)"}, "reaction_energy_eV": {"rev-vdW-DF2": -0.9, "r²SCAN+rVV10": -0.89, "optB88-vdW": -0.85, "RPBE": -1.38, "range": "0.53 eV, 53% of their mean size (0.05 eV without RPBE)", "signs": "agree"}, "rates": {"about": "By transition-state theory, at kT/h over the highest in free energy of the top and the two sides, with no tunnelling, diffusion or count of equivalent paths. Where two fragments meet, a constant is per site, and is to be multiplied by both coverages. The adsorbate's atoms vibrate harmonically on a rigid slab, with imaginary modes and those under 50 cm⁻¹ raised to that, which understates the entropy of what is loosely bound.", "°C": [200, 300, 400], "forward": {"rev-vdW-DF2_zero_point_change_to_the_top_eV": -0.04, "rev-vdW-DF2_prefactor_over_the_top_at_300_°C_per_s": "8.4e+12", "log10_rate_constant_per_s": {"rev-vdW-DF2": [11.5, 11.8, 12.0], "r²SCAN+rVV10": [11.4, 11.7, 11.9], "optB88-vdW": [11.6, 11.9, 12.1], "RPBE": [12.1, 12.3, 12.4], "range": [0.7, 0.6, 0.5], "range_without_RPBE": [0.2, 0.2, 0.2]}}, "backward": {"rev-vdW-DF2_zero_point_change_to_the_top_eV": -0.03, "rev-vdW-DF2_prefactor_over_the_top_at_300_°C_per_s": "6.7e+11", "log10_rate_constant_per_s": {"rev-vdW-DF2": [0.8, 2.7, 4.1], "r²SCAN+rVV10": [0.7, 2.7, 4.0], "optB88-vdW": [1.4, 3.2, 4.5], "RPBE": [-3.7, -1.0, 1.0], "range": [5.1, 4.2, 3.5], "range_without_RPBE": [0.7, 0.5, 0.5]}}}, "in_rev-vdW-DF2": {"apart": {"CF3C(O)2CHC(CF3)O*": "O to 1 Ir (×3); C to 1 Ir", "CHC(CF3)O*": "C to 2 Ir; O to 1 Ir", "CF3C(O)O*": "O to 1 Ir (×2)"}, "along_the_path": {"before": {"eV_against_the_top_on_the_structures_mesh": -0.16, "parting_C3–C5_Å": 1.6, "bonded": "O to 1 Ir (×3); C to 1 Ir"}, "top": {"eV_against_the_top_on_the_structures_mesh": 0.0, "parting_C3–C5_Å": 1.98, "bonded": "O to 1 Ir (×3); C to 1 Ir"}, "after": {"eV_against_the_top_on_the_structures_mesh": -1.14, "parting_C3–C5_Å": 3.9, "bonded": "O to 1 Ir (×3); C to 2 Ir"}}, "at_the_top": {"bonds_to_the_slab_Å": {"O1–Ir(s)": [2.07], "C3–Ir(s)": [2.07], "O6–Ir(s)": [2.02], "O7–Ir(s)": [2.02]}, "own_bonds_Å": {"O1–C2": 1.28, "C2–C3": 1.42, "C5–O6": 1.32, "C5–O7": 1.32, "C5–C8": 1.56, "C8–F9": 1.34, "C8–F10": 1.35, "C8–F11": 1.35, "C2–C12": 1.54, "C12–F13": 1.34, "C12–F14": 1.36, "C12–F15": 1.34}, "bader_charge_e": -1.15, "bader_charges_e": {"O1": -1.02, "C2": 0.76, "C3": -0.17, "C5": 1.34, "O6": -1.0, "O7": -1.0, "C8": 1.8, "F9": -0.62, "F10": -0.61, "F11": -0.62, "C12": 1.78, "F13": -0.61, "F14": -0.61, "F15": -0.62}, "work_function_eV": {"clean": 5.75, "with_it": 6.08}, "d_band_centre_of_the_bonded_atoms_when_clean_eV": -2.13, "largest_move_of_a_slab_atom_Å": 0.1, "wavenumbers_cm-1": "390i 39 48 62 66 84 95 123 156 171 185 201 209 265 277 328 344 373 482 488 507 509 516 538 610 621 623 688 698 709 797 816 918 1044 1067 1077 1115 1130 1154 1163 1203 1235 1313 1406 3044", "structure_Å": "O1 0.00 0.00 2.12; C2 -0.73 0.89 2.68; C3 -1.02 2.18 2.16; H4 -1.76 2.74 2.73; C5 0.60 3.25 2.54; O6 1.59 2.53 2.04; O7 0.27 4.44 2.06; C8 0.73 3.35 4.09; F9 -0.36 3.90 4.64; F10 1.80 4.13 4.39; F11 0.94 2.14 4.64; C12 -1.35 0.39 4.00; F13 -0.49 -0.33 4.73; F14 -2.40 -0.41 3.67; F15 -1.83 1.40 4.76; Ir(s) 0.24 -0.07 0.07; Ir(s) -1.16 2.31 0.09; Ir(s) 1.65 2.31 0.03; Ir(s) 0.24 4.70 0.05"}}, "notes": ["Whatever has over nine atoms other than H is in a wider cell than the rest. Each energy is taken against its own cell's clean slab."], "run_times": ["a search for a fragment's poses with the learned potential PET-MAD (165 atoms): 2,197 s on 16 vCPUs (Intel Xeon).", "a search for a step's saddles with the learned potential PET-MAD (165 atoms): 1,775 s on 16 vCPUs (AMD EPYC).", "rev-vdW-DF2 search for a saddle and its ends in our DFT code, with the learned potential PET-MAD choosing the steps (165 atoms): 3,477 s on 16 vCPUs (Intel Xeon).", "rev-vdW-DF2 relaxation of a slab in our DFT code (150 atoms): 177 s on 16 vCPUs (AMD EPYC).", "a run of our DFT code that needed more memory, 2 runs (150 to 165 atoms): 260 to 583 s each on 16 vCPUs (AMD EPYC, Intel Xeon).", "rev-vdW-DF2 single point on a slab in our DFT code, with a search for lower electronic states, 2 runs (150 to 165 atoms): 828 to 962 s each on 32 vCPUs (AMD EPYC).", "r²SCAN+rVV10 single point on a slab in our DFT code, with a search for lower electronic states, 2 runs (150 to 165 atoms): 475 to 817 s each on 16 vCPUs (AMD EPYC).", "optB88-vdW single point on a slab in our DFT code, with a search for lower electronic states, 2 runs (150 to 165 atoms): 189 to 1,058 s each on 16 vCPUs (AMD EPYC, Intel Xeon).", "RPBE single point on a slab in our DFT code, with a search for lower electronic states, 2 runs (150 to 165 atoms): 123 to 193 s each on 16 vCPUs (AMD EPYC).", "rev-vdW-DF2 single point on a slab in our DFT code, with a search for lower electronic states (150 atoms): 111 s on 16 vCPUs (AMD EPYC).", "searches for saddles and their ends with a learned potential, and not DFT (165 atoms): 23 s on one shared H100.", "rev-vdW-DF2 force constants of an adsorbate by finite differences in our DFT code, 3 runs (165 atoms): 2,199 to 4,766 s each on 16 vCPUs (Intel Xeon)."]}